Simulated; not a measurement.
{"subject": "A step of wet etching: the Si–Si bond of SiH₂(OH)–Si(GeH₃)₃, attacked in water by water, with 3 further water molecules", "context": "The cluster is a free molecule that stands for one site of SiGe, with no lattice to hold it. The etchant is met in rinses and every aqueous bath. Clusters and etchants are crossed systematically, so this needn't be a workable etch, and one step's rate isn't a film's etch rate.", "cluster_smiles": "O[SiH2:1][Si:2]([GeH3])([GeH3])[GeH3]", "etchant_smiles": "[OH2:3]", "numbered_atoms": "1 is the centre, 2 leaves it, and 3 or an atom like it attacks. Protons on N, O, S and halogens are free to move, so the names are of the starting forms.", "total_charge": 0, "method": {"search": "A learned potential (OrbMol-v2), with a correction for the solvent that we fitted to DFT, searched at random for the complexes, intermediates and saddles, with protons passing directly or by way of the other molecules. It kept only paths on which the named etchant breaks the named bond, though a water may bind the centre too, and which leave the cluster's other bonds whole. So an attack by another of the molecules, on another bond or on a capping group may be faster. Most of that search ran on a quicker network that we taught to copy the potential, which then refined the lowest. All structures are closed shells, so no path by way of radicals, or of the solid's own electrons and holes, was searched.", "structures_and_vibrations": "B3LYP-D4 in PySCF, in a C-PCM continuum of water with SMD's radii (but at least 2 Å for metals), then converged the lowest candidates, followed each saddle downhill to both its ends by relaxations in short steps, and gave the vibrations, by differences of its forces. Its basis is def2-SVP on H to F, and def2-TZVP on heavier atoms without the main groups' f functions, with diffuse functions on N, chalcogens and halogens. Every structure, vibration and energy here is from DFT or beyond. ", "energies": "Final energies are single points by PySCF, in the def2-TZVPD basis with density fitting, in SMD's continuum of water at 25 °C, with SMD18's radii for Br and I and at least 2 Å for each metal. Elements past Kr have def2's scalar-relativistic core potentials, and there is no other relativity, no spin–orbit coupling and no counterpoise correction. The second continuum is C-PCM, with 1.2 times the van der Waals radii (1.32 Å for H, and at least 2.4 Å for metals) and no surface tensions. The values in a vacuum are on the same structures. There most ions with two or more negative charges don't bind their last electrons, which only the basis holds in. CCSD(T) is a composite estimate of its basis limit in a vacuum, with ωB97M-V's solvation energy added: Hartree–Fock in quadruple zeta, MP2's correlation extrapolated from triple and quadruple zeta (both by PySCF), and Psi4's DLPNO-CCSD(T) less its local MP2 in triple zeta, with its normal cut-offs, but for a tight one on pairs and looser ones on triples. The bases are jun-cc-pV(n+d)Z for H, B to F and Al to Cl, cc-pwCVnZ for the d block, and aug-cc-pwCVnZ less its highest diffuse shell for the heavier p block, with core potentials from Cu on. The d block's outer cores and the heavier p block's d shells are correlated, and other cores are frozen. On 14 small reactions of ours, the local approximation was 0.014 eV (0.6% of their mean size) from canonical CCSD(T) on average, and at most 0.04 eV (3%), and bound every complex a little too weakly.", "charges_and_bond_orders": "Charges, Wiberg's bond orders (both in intrinsic atomic orbitals) and frontier levels are ωB97M-V's in SMD. Atoms are numbered by their lines in that point's own structure, and angles are in degrees.", "free_energies": "A free energy adds to each method's energy the zero-point and thermal terms of a rigid rotor and harmonic oscillator, with Grimme's free-rotor entropy for soft modes, at 1 mol/L. Each state is the lowest arrangement that was found for it, with no symmetry number or entropy of conformers, so values are for one bond. Changes of conformer and of hydrogen bonds, the moves of protons away from an intermediate's centre or within the reactants' and products' complexes, and a metal's uptake of water are all taken to be fast.", "barriers_and_rates": "The barrier is the largest rise in free energy along the path, from the separate reactants, their complex, or any intermediate that is reached before that rise's top. B3LYP-D4, with estimated thermal terms, judges which minima off the path are so reached. But where such a minimum seemed deep enough to raise the barrier, and its way in lay within about 30 kJ/mol of that top, ωB97M-V at 25 °C settles it for all methods. Every method's barrier is along the path that is lowest by ωB97M-V, which needn't be its own lowest. Rates are Eyring's, with no tunnelling or recrossing. The continuum is that of pure water at 25 °C at every temperature, which is a rough stand-in for a hot or concentrated bath, and its own entropy is counted in the energy. Bringing molecules together costs a gas's entropy here, so a barrier from the separate reactants probably grows too fast with temperature, by roughly 15 kJ/mol in 100 K, and these rates give no reliable activation energy."}, "known_errors": "These calculations missed their check against measurements, in every method. On 31 measured rates of molecules in water, ωB97M-V's barriers are 13 kJ/mol (17%) off on average, which is over a hundredfold in rate. It orders 49 of 53 clearly different pairs of molecules' rates rightly, but its differences are about as far off as the measured ones are large. Against 19 etch rates of Si, Ge and their compounds, each taken as one site's barrier, it's 27 kJ/mol (30%) off, and orders only 16 of 21 clear pairs rightly, so it doesn't predict selectivities. Its 22 activation energies are 30 kJ/mol (51%) too low on average. No molecule tested an oxidation, fluoride's attack on Si, or any bond of Si or Ge but Si–O, and nothing tested HfO₂, ZrO₂, a low-k film or any III–V compound but AlN. For Si–Si and Si–H bonds, ωB97M-V's barriers are 4 kJ/mol (5%) off on average against five etch rates of silicon, in baths with no oxidant. In our own tests, three new searches in place of the one, with an earlier and less thorough way of following them up, moved 102 barriers by 4 kJ/mol (6%) on average, 13 of them by over 10, and by at most 26. Converging and vibrating the structures again in a triple-zeta basis on every atom moved 21 smaller cases' barriers by 1.2 kJ/mol (1.4%) on average, and by at most 4. The forces leave out the grid's response. Adding it, on a finer grid, moved 34 structures' free energies by 0.3 kJ/mol on average (0.4% of a typical barrier), and by at most 3.", "separate_reactants": {"about": "The zero of every level is the cluster alone at 1 mol/L, and the etchant together with its waters at 13.8 mol/L, which is pure water's 55.3 shared among such clusters, each in the continuum.", "cluster": {"centre": "Si2", "centre's_charge": 0.9, "centre's_neighbours": [{"atoms": "Si2–Si3", "group": "Si(Ge)(Ge)(Ge), which leaves", "length_ang": 2.341, "bond_order": 0.95, "charge": -0.11}, {"atoms": "Si2–O1", "group": "OH", "length_ang": 1.671, "bond_order": 0.75, "charge": -0.91, "hydrogen_bonds_accepted": 0, "angle_from_the_leaving_atom": 112}, {"atoms": "Si2–H8", "group": "H", "length_ang": 1.484, "bond_order": 0.93, "charge": -0.15, "angle_from_the_leaving_atom": 112}, {"atoms": "Si2–H9", "group": "H", "length_ang": 1.49, "bond_order": 0.9, "charge": -0.17, "angle_from_the_leaving_atom": 110}], "highest_filled_eV": -9.312, "lowest_empty_eV": 0.725, "imaginary_modes_counted_as_real_per_cm": ["11i"]}, "etchant_with_its_waters": {"molecules": "4 H₂O", "highest_filled_eV": -11.552}}, "mechanism": "direct: no adduct of the new group was found to lie on the path", "lowest_path_found": [{"point": "the reactants' complex", "molecules": "Ge₃Si₂H₁₂O + 4 H₂O", "free_energy_at_25_C_kJ_per_mol": {"ωB97M-V": 17.4, "PBE0-D3(BJ)": 11.7, "r²SCAN-D4": 14.0, "LC-ωPBE-D3(BJ)": 16.2, "ωB97M-V in C-PCM": 26.6}, "energy_without_thermal_terms_by_ωB97M-V_kJ_per_mol": -39.0, "centre": "Si2", "centre's_charge": 0.89, "centre's_neighbours": [{"atoms": "Si2–Si3", "group": "Si(Ge)(Ge)(Ge), which leaves", "length_ang": 2.342, "bond_order": 0.94, "charge": -0.11}, {"atoms": "Si2–O1", "group": "OH", "length_ang": 1.665, "bond_order": 0.75, "charge": -0.9, "hydrogen_bonds_accepted": 1, "angle_from_the_leaving_atom": 112}, {"atoms": "Si2–H12", "group": "H", "length_ang": 1.49, "bond_order": 0.91, "charge": -0.17, "angle_from_the_leaving_atom": 110}, {"atoms": "Si2–H13", "group": "H", "length_ang": 1.485, "bond_order": 0.93, "charge": -0.15, "angle_from_the_leaving_atom": 110}]}, {"point": "saddle 1", "what": "Between the two ends of its descents, Si2–O10 forms, Si2–Si3 breaks, H24 moves from O7 to O8 and H30 moves from O10 to O7.", "unstable_mode_per_cm": "33i", "that_mode_mostly_changes": ["Si2–Si3", "O10–H30", "O8–H24"], "free_energy_at_25_C_kJ_per_mol": {"ωB97M-V": 89.2, "PBE0-D3(BJ)": 83.0, "r²SCAN-D4": 78.8, "LC-ωPBE-D3(BJ)": 101.6, "ωB97M-V in C-PCM": 93.6}, "energy_without_thermal_terms_by_ωB97M-V_kJ_per_mol": 32.1, "centre": "Si2", "centre's_charge": 1.18, "centre's_neighbours": [{"atoms": "Si2–Si3", "group": "Si(Ge)(Ge)(Ge), which leaves", "length_ang": 2.797, "bond_order": 0.48, "charge": -0.26}, {"atoms": "Si2–O1", "group": "OH", "length_ang": 1.69, "bond_order": 0.68, "charge": -0.88, "hydrogen_bonds_accepted": 1, "angle_from_the_leaving_atom": 88}, {"atoms": "Si2–O10", "group": "OH", "length_ang": 1.757, "bond_order": 0.55, "charge": -0.84, "hydrogen_bonds_accepted": 1, "angle_from_the_leaving_atom": 169}, {"atoms": "Si2–H12", "group": "H", "length_ang": 1.479, "bond_order": 0.85, "charge": -0.2, "angle_from_the_leaving_atom": 78}, {"atoms": "Si2–H13", "group": "H", "length_ang": 1.477, "bond_order": 0.87, "charge": -0.19, "angle_from_the_leaving_atom": 90}], "other_changing_bonds": [{"atoms": "O7–H24", "length_ang": 1.059, "bond_order": 0.59}, {"atoms": "O7–H30", "length_ang": 1.071, "bond_order": 0.57}, {"atoms": "O8–H24", "length_ang": 1.446, "bond_order": 0.24}, {"atoms": "O10–H30", "length_ang": 1.407, "bond_order": 0.26}]}, {"point": "intermediate 1", "what": "an intermediate with the bond broken and a new group on the centre", "molecules": "Ge₃SiH₉⁻ + SiH₄O₂ + H₃O⁺ + 2 H₂O", "free_energy_at_25_C_kJ_per_mol": {"ωB97M-V": 60.9, "PBE0-D3(BJ)": 58.4, "r²SCAN-D4": 53.5, "LC-ωPBE-D3(BJ)": 81.9, "ωB97M-V in C-PCM": 64.5}, "energy_without_thermal_terms_by_ωB97M-V_kJ_per_mol": 4.3, "centre": "Si2", "centre's_charge": 1.38, "centre's_neighbours": [{"atoms": "Si2–Si3", "group": "Si(Ge)(Ge)(Ge), which leaves", "length_ang": 4.795, "bond_order": 0, "charge": -0.35}, {"atoms": "Si2–O1", "group": "OH", "length_ang": 1.656, "bond_order": 0.74, "charge": -0.87, "hydrogen_bonds_accepted": 1, "angle_from_the_leaving_atom": 58}, {"atoms": "Si2–O8", "group": "OH", "length_ang": 1.656, "bond_order": 0.74, "charge": -0.87, "hydrogen_bonds_accepted": 1, "angle_from_the_leaving_atom": 58}, {"atoms": "Si2–H12", "group": "H", "length_ang": 1.478, "bond_order": 0.88, "charge": -0.19, "angle_from_the_leaving_atom": 108}, {"atoms": "Si2–H13", "group": "H", "length_ang": 1.471, "bond_order": 0.9, "charge": -0.18, "angle_from_the_leaving_atom": 138}]}, {"point": "saddle 2", "what": "Between the two ends of its descents, H24 moves from O7 to Si3.", "unstable_mode_per_cm": "750i", "that_mode_mostly_changes": ["O7–H24", "Si3–H24"], "free_energy_at_25_C_kJ_per_mol": {"ωB97M-V": 58.0, "PBE0-D3(BJ)": 53.6, "r²SCAN-D4": 45.3, "LC-ωPBE-D3(BJ)": 73.9, "ωB97M-V in C-PCM": 59.9}, "energy_without_thermal_terms_by_ωB97M-V_kJ_per_mol": 11.3, "note": "By ωB97M-V, with the thermal terms, it lies under a neighbouring minimum, and so is no barrier from that side.", "centre": "Si2", "centre's_charge": 1.39, "centre's_neighbours": [{"atoms": "Si2–Si3", "group": "Si(Ge)(Ge)(Ge), which leaves", "length_ang": 4.802, "bond_order": 0, "charge": -0.25}, {"atoms": "Si2–O1", "group": "OH", "length_ang": 1.655, "bond_order": 0.74, "charge": -0.87, "hydrogen_bonds_accepted": 1, "angle_from_the_leaving_atom": 59}, {"atoms": "Si2–O8", "group": "OH", "length_ang": 1.655, "bond_order": 0.74, "charge": -0.87, "hydrogen_bonds_accepted": 1, "angle_from_the_leaving_atom": 58}, {"atoms": "Si2–H12", "group": "H", "length_ang": 1.478, "bond_order": 0.88, "charge": -0.2, "angle_from_the_leaving_atom": 109}, {"atoms": "Si2–H13", "group": "H", "length_ang": 1.471, "bond_order": 0.9, "charge": -0.18, "angle_from_the_leaving_atom": 136}], "other_changing_bonds": [{"atoms": "Si3–H24", "length_ang": 1.9, "bond_order": 0.46}, {"atoms": "O7–H24", "length_ang": 1.185, "bond_order": 0.45}]}, {"point": "the products' complex", "molecules": "Ge₃SiH₁₀ + SiH₄O₂ + 3 H₂O", "free_energy_at_25_C_kJ_per_mol": {"ωB97M-V": -73.6, "PBE0-D3(BJ)": -54.2, "r²SCAN-D4": -66.1, "LC-ωPBE-D3(BJ)": -62.3, "ωB97M-V in C-PCM": -65.3}, "energy_without_thermal_terms_by_ωB97M-V_kJ_per_mol": -120.6, "centre": "Si2", "centre's_charge": 1.38, "centre's_neighbours": [{"atoms": "Si2–Si3", "group": "SiH(Ge)(Ge)(Ge), which leaves", "length_ang": 4.626, "bond_order": 0, "charge": 0.13}, {"atoms": "Si2–O1", "group": "OH", "length_ang": 1.633, "bond_order": 0.8, "charge": -0.94, "hydrogen_bonds_accepted": 0}, {"atoms": "Si2–O8", "group": "OH", "length_ang": 1.663, "bond_order": 0.72, "charge": -0.88, "hydrogen_bonds_accepted": 1}, {"atoms": "Si2–H12", "group": "H", "length_ang": 1.478, "bond_order": 0.89, "charge": -0.2}, {"atoms": "Si2–H13", "group": "H", "length_ang": 1.479, "bond_order": 0.88, "charge": -0.2}]}], "barrier": {"at_25_C_kJ_per_mol": {"ωB97M-V": 89.2, "PBE0-D3(BJ)": 83.0, "r²SCAN-D4": 78.8, "LC-ωPBE-D3(BJ)": 101.6, "ωB97M-V in C-PCM": 93.6}, "range_over_the_methods_kJ_per_mol": 22.8, "that_range_as_percent_of_ωB97M-V's_barrier": 26, "by_ωB97M-V_it_runs": "from the separate reactants to saddle 1", "its_parts_by_ωB97M-V_kJ_per_mol": {"energy_in_a_vacuum": 57.6, "the_continuum": -25.5, "zero_point_energy": 5.1, "thermal_enthalpy": -4.7, "minus_T_times_entropy": 56.7}, "the_same_rise_by_the_structures'_B3LYP-D4_kJ_per_mol": 103.9}, "rates": [{"celsius": 25, "barrier_by_ωB97M-V_kJ_per_mol": 89.2, "log10_of_the_rate_per_second_in_pure_water": {"ωB97M-V": -2.8, "PBE0-D3(BJ)": -1.7, "r²SCAN-D4": -1.0, "LC-ωPBE-D3(BJ)": -5.0, "ωB97M-V in C-PCM": -3.6}}, {"celsius": 80, "barrier_by_ωB97M-V_kJ_per_mol": 99.9, "log10_of_the_rate_per_second_in_pure_water": {"ωB97M-V": -1.9, "PBE0-D3(BJ)": -1.0, "r²SCAN-D4": -0.4, "LC-ωPBE-D3(BJ)": -3.7, "ωB97M-V in C-PCM": -2.6}}, {"celsius": 160, "barrier_by_ωB97M-V_kJ_per_mol": 115.5, "log10_of_the_rate_per_second_in_pure_water": {"ωB97M-V": -1.0, "PBE0-D3(BJ)": -0.2, "r²SCAN-D4": 0.3, "LC-ωPBE-D3(BJ)": -2.5, "ωB97M-V in C-PCM": -1.5}}], "another_path": {"mechanism": "associative: the centre takes a new group, and the bond breaks afterwards", "points": ["the reactants' complex", {"point": "saddle 3", "what": "Between the two ends of its descents, Si2–O8 forms, H26 moves from O8 to O10 and H29 moves from O10 to O7.", "unstable_mode_per_cm": "348i", "that_mode_mostly_changes": ["O10–H29", "O7–H29"], "free_energy_at_25_C_kJ_per_mol": {"ωB97M-V": 93.1, "PBE0-D3(BJ)": 87.1, "r²SCAN-D4": 81.2, "LC-ωPBE-D3(BJ)": 90.1, "ωB97M-V in C-PCM": 104.9}, "energy_without_thermal_terms_by_ωB97M-V_kJ_per_mol": 33.3, "centre": "Si2", "centre's_charge": 0.94, "centre's_neighbours": [{"atoms": "Si2–Si3", "group": "Si(Ge)(Ge)(Ge), which leaves", "length_ang": 2.389, "bond_order": 0.88, "charge": -0.11}, {"atoms": "Si2–O1", "group": "OH", "length_ang": 1.833, "bond_order": 0.49, "charge": -0.91, "hydrogen_bonds_accepted": 1, "angle_from_the_leaving_atom": 91}, {"atoms": "Si2–O8", "group": "OH", "length_ang": 1.862, "bond_order": 0.47, "charge": -0.89, "hydrogen_bonds_accepted": 1, "angle_from_the_leaving_atom": 93}, {"atoms": "Si2–H12", "group": "H", "length_ang": 1.493, "bond_order": 0.89, "charge": -0.2, "angle_from_the_leaving_atom": 113}, {"atoms": "Si2–H13", "group": "H", "length_ang": 1.487, "bond_order": 0.88, "charge": -0.2, "angle_from_the_leaving_atom": 127}], "other_changing_bonds": [{"atoms": "O7–H29", "length_ang": 1.143, "bond_order": 0.49}, {"atoms": "O8–H26", "length_ang": 1.535, "bond_order": 0.2}, {"atoms": "O10–H26", "length_ang": 1.032, "bond_order": 0.65}, {"atoms": "O10–H29", "length_ang": 1.29, "bond_order": 0.35}]}, {"point": "intermediate 2", "what": "an adduct", "molecules": "Ge₃Si₂H₁₃O₂⁻ + H₃O⁺ + 2 H₂O", "free_energy_at_25_C_kJ_per_mol": {"ωB97M-V": 88.7, "PBE0-D3(BJ)": 81.3, "r²SCAN-D4": 76.0, "LC-ωPBE-D3(BJ)": 88.7, "ωB97M-V in C-PCM": 98.2}, "energy_without_thermal_terms_by_ωB97M-V_kJ_per_mol": 29.8, "centre": "Si2", "centre's_charge": 0.98, "centre's_neighbours": [{"atoms": "Si2–Si3", "group": "Si(Ge)(Ge)(Ge), which leaves", "length_ang": 2.372, "bond_order": 0.87, "charge": -0.11}, {"atoms": "Si2–O1", "group": "OH", "length_ang": 1.746, "bond_order": 0.6, "charge": -0.84, "hydrogen_bonds_accepted": 1, "angle_from_the_leaving_atom": 121}, {"atoms": "Si2–O8", "group": "OH", "length_ang": 1.815, "bond_order": 0.46, "charge": -0.91, "hydrogen_bonds_accepted": 1, "angle_from_the_leaving_atom": 94}, {"atoms": "Si2–H12", "group": "H", "length_ang": 1.504, "bond_order": 0.86, "charge": -0.21, "angle_from_the_leaving_atom": 116}, {"atoms": "Si2–H13", "group": "H", "length_ang": 1.56, "bond_order": 0.77, "charge": -0.29, "angle_from_the_leaving_atom": 90}]}, {"point": "saddle 4", "what": "Between the two ends of its descents, Si2–Si3 breaks.", "unstable_mode_per_cm": "57i", "that_mode_mostly_changes": ["Si2–Si3"], "free_energy_at_25_C_kJ_per_mol": {"ωB97M-V": 91.9, "PBE0-D3(BJ)": 84.8, "r²SCAN-D4": 81.2, "LC-ωPBE-D3(BJ)": 102.7, "ωB97M-V in C-PCM": 94.8}, "energy_without_thermal_terms_by_ωB97M-V_kJ_per_mol": 34.5, "centre": "Si2", "centre's_charge": 1.13, "centre's_neighbours": [{"atoms": "Si2–Si3", "group": "Si(Ge)(Ge)(Ge), which leaves", "length_ang": 2.664, "bond_order": 0.58, "charge": -0.21}, {"atoms": "Si2–O1", "group": "OH", "length_ang": 1.756, "bond_order": 0.55, "charge": -0.9, "hydrogen_bonds_accepted": 1, "angle_from_the_leaving_atom": 174}, {"atoms": "Si2–O10", "group": "OH", "length_ang": 1.72, "bond_order": 0.64, "charge": -0.85, "hydrogen_bonds_accepted": 1, "angle_from_the_leaving_atom": 89}, {"atoms": "Si2–H12", "group": "H", "length_ang": 1.486, "bond_order": 0.85, "charge": -0.21, "angle_from_the_leaving_atom": 83}, {"atoms": "Si2–H13", "group": "H", "length_ang": 1.485, "bond_order": 0.86, "charge": -0.2, "angle_from_the_leaving_atom": 88}]}, "intermediate 1", "saddle 2", "the products' complex"], "barrier_at_25_C_kJ_per_mol": {"ωB97M-V": 93.1, "PBE0-D3(BJ)": 87.1, "r²SCAN-D4": 81.2, "LC-ωPBE-D3(BJ)": 102.7, "ωB97M-V in C-PCM": 104.9}}, "net_reaction": {"about": "That bond's reaction with the neutral reagent, between separate molecules in the continuum with no explicit water, each at 1 mol/L but for water, which is pure. Against eight measured equilibria, ωB97M-V's net reactions are 28 kJ/mol (109%) too favourable for the four in which HF replaces a borate's OH, and 6 (47%) off on average for the rest.", "smiles": "O + O[SiH2][Si]([GeH3])([GeH3])[GeH3] >> O[SiH2]O + [GeH3][SiH]([GeH3])[GeH3]", "free_energy_at_25_C_kJ_per_mol": {"ωB97M-V": -103.3, "PBE0-D3(BJ)": -81.1, "r²SCAN-D4": -95.8, "LC-ωPBE-D3(BJ)": -87.2, "CCSD(T)": -98.3, "ωB97M-V in C-PCM": -108.3}, "energy_without_thermal_terms_by_ωB97M-V_kJ_per_mol": -84.7}, "other_saddles_or_held_points": {"about": "These are the structures' own B3LYP-D4 energies, with no thermal terms, above the reactants' complex. None is on the paths above.", "list": [{"between": ["intermediate 2", "an adduct"], "is_a_saddle": true, "energy_kJ_per_mol": 88.0, "changing_bonds_ang": ["O–H 1.23", "O–H 1.19"]}, {"between": ["the reactants' complex", "an adduct"], "is_a_saddle": true, "energy_kJ_per_mol": 96.1, "changing_bonds_ang": ["O–H 1.50", "Si–O 1.83", "O–H 1.51", "O–H 1.04", "O–H 1.16", "O–H 1.04", "O–H 1.27"]}]}, "starts_in_the_search": 8603, "series": ["SiH₂(OH) bound to a larger piece of Si or SiGe, in which what changes is the group that leaves", "SiH₂(OH)–Si(GeH₃)₃ with each etchant"], "structures_ang": {"the separate cluster": ["O 2.427 1.069 -1.700", "Si 0.762 0.986 -1.816", "Si -0.188 -0.009 0.078", "Ge -2.569 -0.072 -0.149", "Ge 0.663 -2.236 0.282", "Ge 0.410 1.251 2.021", "H 2.909 0.254 -1.489", "H 0.333 2.397 -1.973", "H 0.366 0.236 -3.041", "H -3.146 1.354 -0.273", "H -2.982 -0.871 -1.404", "H -3.207 -0.745 1.084", "H 2.204 -2.222 0.387", "H 0.101 -2.924 1.544", "H 0.274 -3.086 -0.947", "H 1.944 1.315 2.180", "H -0.124 2.696 1.922", "H -0.178 0.606 3.294"], "the reactants' complex": ["O 1.152 1.865 -0.826", "Si 2.168 0.554 -0.678", "Si 1.041 -1.366 0.051", "Ge -0.452 -2.162 -1.649", "Ge -0.193 -0.898 2.049", "Ge 2.662 -3.062 0.525", "O 0.165 2.840 1.441", "O -1.020 1.547 -2.498", "O -2.537 2.827 1.199", "O -2.946 0.893 -0.675", "H 0.766 2.235 0.023", "H 3.277 0.875 0.264", "H 2.743 0.335 -2.029", "H -0.179 -1.461 -2.998", "H -0.277 -3.682 -1.863", "H -1.924 -1.905 -1.266", "H -1.519 -0.184 1.725", "H -0.525 -2.207 2.798", "H 0.620 0.006 3.002", "H 3.627 -2.612 1.642", "H 1.961 -4.357 0.986", "H 3.501 -3.392 -0.729", "H 0.399 2.241 2.167", "H -2.671 0.041 -0.301", "H -0.222 1.686 -1.933", "H -0.811 0.761 -3.027", "H -2.993 2.562 2.012", "H -0.828 2.822 1.401", "H -2.729 2.103 0.547", "H -2.257 1.095 -1.359"], "saddle 1": ["O -1.224 -1.757 0.449", "Si -0.345 -1.444 -0.960", "Si -1.134 1.232 -0.755", "Ge -3.232 2.338 -0.314", "Ge -0.315 2.499 -2.634", "Ge 0.234 2.154 1.006", "O 2.628 -3.232 0.205", "O 2.710 -1.248 1.728", "O 0.247 -1.299 2.775", "O 0.448 -3.011 -0.952", "H -1.929 -1.113 0.615", "H 0.950 -0.730 -0.947", "H -1.087 -1.552 -2.233", "H -3.883 1.840 1.006", "H -4.288 2.060 -1.420", "H -3.175 3.887 -0.183", "H -1.195 2.314 -3.901", "H -0.213 4.036 -2.425", "H 1.111 2.049 -3.059", "H -0.275 1.751 2.420", "H 0.382 3.701 1.057", "H 1.691 1.611 0.938", "H 3.345 -3.192 -0.452", "H 2.706 -2.381 0.830", "H 1.805 -1.230 2.154", "H 2.763 -0.421 1.221", "H -0.305 -1.508 1.985", "H -0.002 -0.390 3.010", "H -0.111 -3.799 -0.849", "H 1.693 -3.167 -0.314"], "intermediate 1": ["O 1.514 -0.118 2.228", "Si 0.637 -1.396 2.808", "Si -0.643 0.916 -1.192", "Ge -1.596 2.250 -2.963", "Ge -2.719 0.078 -0.297", "Ge -0.331 2.701 0.397", "O 1.778 -1.147 -1.556", "O -0.288 -2.125 1.644", "O 3.421 -0.418 0.269", "O 0.811 -3.310 -0.581", "H 1.056 0.731 2.073", "H -0.240 -0.928 3.902", "H 1.629 -2.404 3.212", "H -2.174 1.379 -4.115", "H -2.758 3.207 -2.565", "H -0.542 3.166 -3.648", "H -2.531 -0.695 1.049", "H -3.413 -0.957 -1.227", "H -3.820 1.125 0.040", "H 0.067 2.184 1.818", "H 0.827 3.666 0.014", "H -1.553 3.624 0.678", "H 2.475 -0.840 -0.862", "H 0.992 -0.462 -1.491", "H -1.122 -1.691 1.376", "H 0.352 -2.969 0.223", "H 3.855 0.430 0.089", "H 2.804 -0.248 1.022", "H 1.394 -2.041 -1.214", "H 0.117 -3.706 -1.132"], "saddle 2": ["O 1.552 -0.069 2.236", "Si 0.728 -1.388 2.803", "Si -0.700 0.957 -1.137", "Ge -1.608 2.197 -2.990", "Ge -2.722 -0.010 -0.263", "Ge -0.376 2.741 0.443", "O 1.680 -0.943 -1.629", "O -0.226 -2.098 1.653", "O 3.393 -0.105 0.181", "O 0.784 -3.220 -0.663", "H 1.070 0.772 2.122", "H -0.112 -0.982 3.949", "H 1.761 -2.384 3.130", "H -2.122 1.266 -4.122", "H -2.805 3.123 -2.638", "H -0.551 3.117 -3.658", "H -2.512 -0.674 1.133", "H -3.288 -1.145 -1.158", "H -3.897 0.980 -0.037", "H 0.038 2.223 1.855", "H 0.761 3.713 0.032", "H -1.620 3.631 0.713", "H 2.386 -0.650 -0.967", "H 0.768 -0.206 -1.456", "H -1.076 -1.674 1.429", "H 0.364 -2.898 0.169", "H 2.812 -0.099 0.976", "H 4.106 -0.730 0.388", "H 1.349 -1.842 -1.308", "H 0.062 -3.602 -1.186"], "the products' complex": ["O -1.299 -1.995 1.579", "Si 0.060 -1.944 2.483", "Si -0.558 1.416 -0.636", "Ge 1.440 2.553 0.022", "Ge -1.500 2.418 -2.590", "Ge -2.110 1.522 1.179", "O -1.224 -2.712 -0.980", "O 1.099 -0.712 2.071", "O 2.807 -0.995 -0.096", "O 1.363 -2.577 -1.792", "H -1.256 -2.249 0.612", "H -0.386 -1.766 3.881", "H 0.888 -3.155 2.294", "H 1.248 4.082 -0.052", "H 2.630 2.171 -0.886", "H 1.817 2.191 1.475", "H -2.787 1.685 -3.024", "H -1.860 3.892 -2.310", "H -0.507 2.383 -3.772", "H -3.331 0.606 0.954", "H -1.435 1.117 2.507", "H -2.622 2.971 1.336", "H 1.791 -3.446 -1.771", "H -1.701 -2.054 -1.509", "H 2.222 -0.812 0.674", "H -0.227 -0.001 -0.930", "H 2.973 -0.128 -0.498", "H 1.901 -2.009 -1.183", "H 0.844 0.206 2.256", "H -0.282 -2.657 -1.293"], "saddle 3": ["O 1.957 0.813 1.484", "Si 0.660 -0.469 1.670", "Si -0.853 0.794 0.321", "Ge -0.103 1.349 -1.882", "Ge -3.011 -0.193 -0.013", "Ge -1.239 2.917 1.367", "O 1.906 -2.062 -1.717", "O -0.444 -1.968 1.662", "O 3.049 0.059 -0.817", "O -0.195 -2.807 -0.748", "H 1.696 1.731 1.652", "H 0.467 -0.237 3.132", "H 1.701 -1.420 1.200", "H 0.181 0.097 -2.740", "H -1.187 2.168 -2.625", "H 1.181 2.210 -1.876", "H -3.597 -0.759 1.303", "H -2.953 -1.369 -1.019", "H -4.037 0.823 -0.570", "H -2.006 2.768 2.702", "H 0.101 3.621 1.695", "H -2.055 3.881 0.475", "H 2.553 -2.776 -1.582", "H 2.318 -1.202 -1.326", "H -1.353 -1.831 1.969", "H -0.356 -2.504 0.226", "H 2.661 0.435 0.031", "H 2.979 0.772 -1.470", "H 0.918 -2.375 -1.237", "H -0.940 -2.464 -1.267"], "intermediate 2": ["O 0.300 -2.417 -0.495", "Si -0.252 -1.200 -1.620", "Si -0.953 0.933 -0.856", "Ge 0.379 2.810 -1.514", "Ge -0.933 0.954 1.540", "Ge -3.217 1.390 -1.483", "O 0.755 -1.862 3.598", "O 1.498 -0.731 -1.729", "O 2.015 -2.080 1.330", "O 2.826 0.120 0.366", "H -0.447 -2.926 -0.146", "H -0.319 -1.413 -3.107", "H -1.700 -1.742 -1.412", "H 1.804 2.736 -0.916", "H -0.226 4.163 -1.068", "H 0.540 2.878 -3.052", "H 0.503 1.085 2.100", "H -1.755 2.124 2.133", "H -1.526 -0.351 2.128", "H -3.678 2.790 -1.011", "H -3.407 1.347 -3.018", "H -4.200 0.362 -0.877", "H 1.306 -2.259 0.587", "H -0.120 -1.468 3.439", "H 2.323 -0.108 -0.480", "H 1.637 -0.133 -2.478", "H 0.573 -2.725 4.003", "H 1.522 -1.994 2.213", "H 2.404 -1.156 1.075", "H 2.349 0.873 0.750"], "saddle 4": ["O 2.992 -0.887 -0.774", "Si 1.734 -0.149 0.204", "Si -0.278 1.072 1.452", "Ge -2.165 1.439 0.007", "Ge -1.348 0.179 3.416", "Ge 0.274 3.309 2.134", "O -1.965 -1.390 -2.731", "O 2.262 -1.901 -3.131", "O 0.143 -2.679 -1.972", "O 0.843 -1.618 0.282", "H 3.485 -1.601 -0.340", "H 1.458 0.857 -0.854", "H 2.587 0.191 1.371", "H -2.840 0.094 -0.397", "H -1.756 2.099 -1.338", "H -3.323 2.310 0.567", "H -0.353 0.001 4.594", "H -2.526 1.016 3.987", "H -1.934 -1.235 3.152", "H 0.883 4.139 0.973", "H -0.920 4.147 2.667", "H 1.338 3.327 3.264", "H -1.772 -0.755 -3.439", "H -2.299 -0.847 -1.993", "H 2.613 -1.458 -2.303", "H 2.140 -1.190 -3.780", "H -0.681 -2.164 -2.289", "H 0.949 -2.394 -2.562", "H 0.379 -2.315 -1.047", "H 0.079 -1.595 0.879"]}, "run_times": ["search by a learned potential (OrbMol-v2) plus a model of solvation (30 atoms): 999 s on 32 vCPUs (AMD EPYC).", "convergence of saddles, with the descents to their ends, by B3LYP-D4 in C-PCM water, in PySCF, 7 runs (30 atoms): 780 to 1,597 s each on 16 vCPUs (AMD EPYC, Intel Xeon).", "relaxation of the lowest candidates by B3LYP-D4 in C-PCM water, in PySCF, 4 runs (30 atoms): 603 to 786 s each on 16 vCPUs (AMD EPYC).", "vibrations by B3LYP-D4 in C-PCM water, in PySCF, 8 runs (30 atoms): 776 to 1,281 s each on 32 vCPUs (AMD EPYC, Intel Xeon).", "def2-TZVPD single points in PySCF, in four functionals in SMD water, and in ωB97M-V also in C-PCM and a vacuum, 10 runs (30 atoms): 601 to 952 s each on 8 vCPUs (AMD EPYC, Intel Xeon).", "search by a learned potential (OrbMol-v2) plus a model of solvation, 3 runs (12 to 18 atoms): 29 to 287 s each on 16 vCPUs (AMD EPYC, Intel Xeon).", "relaxation of the lowest candidates by B3LYP-D4 in C-PCM water, in PySCF (18 atoms): 210 s on 8 vCPUs (Intel Xeon).", "vibrations by B3LYP-D4 in C-PCM water, in PySCF, 2 runs (14 to 18 atoms): 179 to 345 s each on 16 vCPUs (AMD EPYC).", "relaxation of the lowest candidates by B3LYP-D4 in C-PCM water, in PySCF, 4 runs (3 to 14 atoms): 17 to 133 s each on 4 vCPUs (AMD EPYC).", "vibrations by B3LYP-D4 in C-PCM water, in PySCF, 3 runs (3 to 12 atoms): 7 to 235 s each on 4 vCPUs (AMD EPYC, Intel Xeon).", "search by a learned potential (OrbMol-v2) plus a model of solvation, 2 runs (3 to 7 atoms): 10 to 135 s each on 4 vCPUs (AMD EPYC).", "def2-TZVPD single points in PySCF, in four functionals in SMD water, and in ωB97M-V also in C-PCM and a vacuum, 5 runs (3 to 18 atoms): 18 to 438 s each on 4 vCPUs (AMD EPYC, Intel Xeon)."]}